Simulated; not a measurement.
{"formula": "C12H10Cl2N4Zn", "space_group": "C2/c", "property": "orbital make-up of the electronic states", "method": {"name": "r²SCAN+rVV10, with Löwdin's projections of the states", "program": "our DFT code", "known_error": "In our tests on 61 crystals, our DFT code and VASP agreed within 0.05 eV on a centre and 1 point on a share nine times in ten, but another choice of orbitals often changes a share by 10 to 60% of itself, and typically moves a centre by 0.1 eV, or by 0.3 for an early metal's d and 0.7 for a metal's p."}, "notes": ["Our DFT code projects the states on free atoms' orbitals, made orthogonal by Löwdin's method, and our own script averages over energy, so counts and shares are approximate.", "A shell's centre is the mean energy of the middle 80% of its filled states, over all its element's atoms, and its marks are the means around their 10% and 90% points. Its count includes its share of the bonds, so a formally empty shell has one too.", "In our tests against measurement (in arXiv:1505.05245 and arXiv:2007.11150), r²SCAN put the d states of Zn and Cd 1.6 to 3.2 eV too high.", "Energies are from the valence-band top, and states are counted down to −12 eV, or −17 for Zn 3d. A shell may have gaps between its marks, so its centre is a mean and needn't be a level. Weight in a distant band can pull a mark far out, and the centre too.", "The shares of the highest filled and the lowest empty state are means over any states that are degenerate with them. Those within 0.3 eV can differ, since a flatter band nearby can outweigh that state.", "The rest of the states lies in shells that aren't named, such as most elements' outer s, or in no orbital, as between the atoms. Most metals' empty p shells aren't projected on, so their neighbours' counts and shares take in part of that weight.", "The remaining notes are on the crystal's structure and ground state.", "The gap in r²SCAN+rVV10 is typically 20 to 30% too narrow, by our tests."], "caution": "Some of these results are doubtful; see the notes after them.", "structure": {"cell": {"a": 12.773, "b": 6.321, "c": 16.175, "beta": 91.95}, "sites": [["Zn", "4e", 0, 0.0294, 0.25], ["C", "8f", 0.01, 0.1688, 0.4242], ["C", "8f", 0.0619, 0.2962, 0.4795], ["C", "8f", 0.1143, 0.3638, 0.3533], ["C", "8f", 0.1915, 0.4143, 0.9666], ["C", "8f", 0.2121, 0.2383, 0.9182], ["C", "8f", 0.2291, 0.4267, 0.0482], ["N", "8f", 0.0439, 0.2109, 0.3461], ["N", "8f", 0.1277, 0.4203, 0.4338], ["H", "8f", 0.0503, 0.0536, 0.0661], ["H", "8f", 0.0579, 0.3124, 0.5456], ["H", "8f", 0.1573, 0.4332, 0.3039], ["H", "8f", 0.1815, 0.2272, 0.8549], ["H", "8f", 0.2135, 0.4356, 0.5858], ["Cl", "8f", 0.1281, 0.1754, 0.7006]], "relaxed_in": "r²SCAN+rVV10", "starting_structure": "a measured one from the Crystallography Open Database"}, "values": {"filled_shells": {"Zn 3d": {"electrons_per_atom": 10.0, "centre_eV": -4.98, "lower_mark_eV": -5.6, "upper_mark_eV": -3.1}, "C 2p": {"electrons_per_atom": 2.8, "centre_eV": -4.97, "lower_mark_eV": -9.8, "upper_mark_eV": -0.6}, "N 2p": {"electrons_per_atom": 3.5, "centre_eV": -5.44, "lower_mark_eV": -10.5, "upper_mark_eV": -1.6}, "H 1s": {"electrons_per_atom": 0.7, "centre_eV": -6.39, "lower_mark_eV": -9.9, "upper_mark_eV": -3.9}, "Cl 3p": {"electrons_per_atom": 5.7, "centre_eV": -1.28, "lower_mark_eV": -3.2, "upper_mark_eV": -0.8}}, "shares_within_0.3_eV_of_the_valence_band_top_percent": {"C 2p": 85, "N 2p": 10, "Cl 3p": 4, "the rest": 1}, "shares_within_0.3_eV_of_the_conduction_band_bottom_percent": {"C 2p": 85, "N 2p": 9, "the rest": 5}, "shares_of_the_highest_filled_state_percent": {"C 2p": 83, "N 2p": 12, "Cl 3p": 4, "the rest": 1}, "shares_of_the_lowest_empty_state_percent": {"C 2p": 85, "N 2p": 9, "the rest": 6}}, "ground_state": {"method": "r²SCAN+rVV10", "program": "our DFT code", "energy_above_hull_meV_per_atom": 210, "magnetic_order": "none"}, "notes_on_the_results": {"notes": ["What a shell has below the lowest energy that is counted, as in the 2s bands of N, O and F, is left out, so its count can be short. That limit may run through a band here, so the marks and centres of N 2p may depend on it.", "The remaining notes are on the crystal's structure and ground state.", "Its volume ends 5% smaller than in the measured structure from which it began. The calculation leaves out thermal and zero-point expansion."]}, "run_times": {"this_property": ["Our DFT code, r²SCAN+rVV10 single point with density of states (58 atoms, 75 k-points, 400-point k-mesh for the density of states): 2.1 min on 16 vCPUs (AMD EPYC)."]}}